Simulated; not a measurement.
{"material": "amorphous SiO₂/largely crystalline HfO₂ with an oxide layer of Ra, at 3.6×10¹⁴ cations/cm²", "family": "thinner and thicker dipole layers between amorphous silica and largely crystalline hafnia", "design": {"dopant": "Ra", "codopant": null, "share": 50, "cations": 4}, "added_cations_1e14_per_cm2": {"Ra": 3.63}, "method": "Learned potentials made this structure. NEP89 quenched the two films, and PET-MAD relaxed them, and then, with every mass set to 25 u, melted the middle of the stack at 5000 K, held it at 3200 K for 4.5 ps, cooled it to 1400 K in 9 ps and then to 100 K, and relaxed it. r²SCAN at 500 eV (PAW, Γ point, dipole correction) then relaxed it for up to 12 steps, towards 0.12 eV/Å. Atoms tagged 0 stayed where the potentials put them, and those tagged 2 moved as one body. The undoped stacks' and crystalline oxides' values were calculated beforehand in the DFT code, with the same PAW files. A threshold shift is the vacuum step of a blank, which is the same stack with a layer of HfO₂, less this stack's. The blank's layer has as many cations as this one. What HSE06 adds to the blank is taken from a blank with eight. No cell was tested for whether bonds still join the silica to the hafnia.", "check_against_measurements": "At this dose the method failed its check. With La, Al and Y, mean shifts from the blank were 0.165 V off, where predicting no shift gives 0.166, though the three came out in the measured order. From the stack with no layer, which wasn't the check's zero, they were 0.05 V off. The measured values were interpolated or scaled from other doses, and the other elements and quantities are unchecked at this one. No measured shift was compared for Ra.", "limits": "There is no silicon channel, gate metal or fixed charge, and the layer was put at the interface by hand. The potentials have no explicit long-range electrostatics. PET-MAD's energies favour large dipoles more than r²SCAN's do, so it probably exaggerates differences between layers. The slab's free faces can set its gap. The melt's height is fixed by an assumed volume for each oxide, which the added thickness mostly repeats.", "note": "This is one small glass. Its step scatters from glass to glass by 0.6 to 1.2 V, depending on the layer, so only the mean of many is a prediction. A state's shares are as the DFT code divides it among the atoms, and another division would give other shares.", "zero_of_the_shifts": "The blank only adds HfO₂ to HfO₂, which should shift nothing, yet its vacuum step lies 0.21 ± 0.05 V from that of the stack with no layer, for an unknown cause. So the zero of these shifts is unsure by about that much, and those from the blank were mostly more negative than the measured ones.", "threshold_shift_of_all_cells_V": {"mean": -0.875, "standard_error": 0.082, "cells": 128, "mean_from_the_stack_with_no_layer": -0.662}, "r2SCAN": {"vacuum_step_hafnia_less_silica_eV": -0.803, "slab_gap_eV": 4.116, "highest_filled_state_shares": {"Si": 0.01, "O": 0.92, "Hf": 0.02, "Ra": 0.05}, "lowest_empty_state_shares": {"Si": 0.02, "O": 0.57, "Hf": 0.23, "Ra": 0.18}, "threshold_shift_V": -0.909, "largest_force_left_eV_per_angstrom": 0.101, "dopants": {"Ra": {"effective_coordination_number": 5.42, "oxygen_bond_angstrom": 2.77, "share_of_its_oxygens_on_Si": 0.48, "share_of_its_oxygens_on_Hf": 0.62}}, "Si_O_Si_bridges": 46, "oxygens_on_one_Si": 5, "O_O_bonds": 0}, "structure_from_the_learned_potentials": {"cell_angstrom": [10.5, 10.5, 29.0], "elements": "Si O Si O O O O Si Si Si O Si Si O O O O O Si O O O Si Si O O Si O O Si Si O Si O O O O O Si O O Si O O O O O Si Si O O O O Si Si O O O O O O Si Si O O O O Si O Si O O O Hf Hf O Hf Hf O Hf Hf O O O O O O O O O Hf Hf Hf O O O O O O O Hf Hf Hf Hf O O O O Hf O O O Hf O O Hf O O O O O Hf O O O O O Hf O O O O Hf O Hf Hf Hf Hf O O O O O Hf O O Ra Ra Ra O O Ra", "tags": "11111001000011011001110101010110000100111000010100101100000111001011101122211121121121111122211112121112121211111212221211212212111211111211122111111111", "positions_angstrom": [[6.352, 6.854, 9.845], [0.211, 9.484, 12.129], [1.907, 4.372, 10.947], [4.218, 1.85, 12.925], [7.253, 0.312, 10.12], [4.228, 0.771, 6.26], [3.615, 0.023, 8.614], [10.126, 6.128, 10.317], [8.544, 1.323, 6.376], [1.654, 8.799, 6.88], [7.317, 7.693, 6.357], [6.32, 3.353, 6.412], [7.801, 4.58, 11.073], [7.283, 3.301, 10.247], [10.498, 6.438, 8.801], [6.679, 5.817, 11.057], [9.067, 4.955, 10.177], [3.289, 8.769, 6.711], [4.272, 9.977, 7.229], [6.604, 8.35, 10.272], [1.62, 0.826, 12.664], [9.618, 7.837, 13.807], [1.027, 1.058, 6.091], [5.917, 2.962, 9.476], [3.034, 5.487, 8.277], [5.224, 1.964, 10.576], [7.544, 6.204, 6.999], [9.515, 7.369, 11.125], [8.376, 9.32, 8.24], [5.536, 1.358, 12.069], [8.604, 1.498, 13.449], [3.107, 3.1, 7.386], [0.102, 6.146, 7.221], [7.594, 2.522, 5.827], [7.888, 10.376, 5.96], [9.709, 1.498, 12.221], [9.104, 5.886, 6.692], [1.35, 9.315, 8.421], [2.563, 2.057, 13.085], [9.801, 0.125, 10.11], [0.774, 5.491, 11.311], [2.081, 4.222, 7.921], [1.308, 1.248, 7.696], [0.946, 4.78, 6.914], [2.177, 1.953, 5.313], [2.073, 3.357, 12.19], [8.712, 1.345, 8.02], [6.867, 9.63, 11.156], [7.343, 9.203, 6.96], [6.665, 4.953, 6.419], [6.954, 1.748, 12.879], [1.139, 9.95, 5.833], [5.601, 10.22, 11.994], [4.018, 5.496, 9.524], [8.544, 0.18, 9.144], [5.803, 9.532, 7.352], [6.145, 2.661, 7.89], [0.892, 7.412, 6.571], [7.179, 6.339, 8.578], [8.087, 4.41, 12.617], [1.579, 3.782, 9.458], [0.349, 0.493, 11.394], [2.012, 0.276, 8.808], [4.918, 3.121, 5.575], [3.274, 5.249, 10.944], [10.025, 1.533, 5.731], [1.632, 0.749, 10.299], [9.47, 8.462, 12.338], [5.04, 4.293, 9.392], [3.613, 2.255, 6.086], [4.772, 6.894, 9.541], [8.009, 9.2, 12.214], [2.038, 9.686, 21.838], [9.044, 8.015, 22.969], [0.305, 5.578, 21.36], [9.104, 4.314, 17.566], [9.053, 2.673, 20.721], [8.832, 2.477, 16.645], [9.054, 4.589, 21.866], [3.883, 5.448, 17.631], [5.542, 7.892, 19.2], [7.295, 6.77, 23.096], [7.333, 3.654, 20.342], [7.373, 1.13, 20.572], [5.542, 1.623, 22.543], [0.85, 4.162, 16.189], [0.264, 8.964, 19.545], [3.733, 8.848, 19.535], [1.987, 9.723, 17.896], [5.579, 4.392, 18.183], [3.785, 0.287, 22.376], [7.286, 0.287, 22.387], [5.542, 8.023, 22.962], [1.993, 6.616, 17.512], [3.82, 3.596, 20.429], [0.274, 1.456, 16.724], [1.998, 1.674, 18.698], [3.797, 9.209, 23.679], [8.782, 0.156, 14.337], [9.045, 1.619, 22.559], [0.264, 0.367, 18.595], [2.18, 2.655, 16.662], [3.728, 0.238, 18.592], [3.805, 5.582, 21.359], [3.81, 6.292, 19.459], [2.044, 1.623, 22.541], [5.554, 9.757, 18.059], [2.033, 7.116, 21.162], [7.33, 5.53, 17.313], [3.691, 1.038, 20.51], [8.993, 9.807, 17.94], [7.29, 8.915, 19.635], [2.072, 2.651, 20.663], [5.555, 4.595, 21.856], [2.356, 4.112, 18.255], [0.284, 0.285, 22.386], [5.535, 7.115, 21.156], [3.794, 6.768, 23.099], [8.818, 7.027, 17.387], [0.29, 9.205, 23.687], [8.968, 2.653, 14.578], [7.288, 0.29, 18.694], [7.284, 9.208, 23.687], [9.023, 1.792, 18.718], [2.054, 4.593, 21.857], [0.295, 6.764, 23.105], [7.278, 6.32, 19.369], [7.31, 5.579, 21.358], [0.294, 3.776, 20.025], [7.17, 1.265, 16.843], [2.268, 2.264, 14.65], [5.543, 9.688, 21.827], [5.512, 2.67, 17.106], [5.41, 6.894, 17.401], [0.57, 4.994, 18.01], [8.998, 7.904, 19.166], [5.587, 2.717, 20.796], [2.041, 8.018, 22.967], [5.554, 1.747, 18.903], [0.233, 6.403, 19.435], [0.269, 1.176, 20.537], [9.047, 7.112, 21.161], [9.038, 9.682, 21.841], [1.966, 7.9, 19.149], [3.876, 1.378, 16.846], [3.999, 3.926, 16.19], [10.019, 5.207, 14.157], [7.362, 8.761, 15.434], [0.83, 9.989, 14.852], [7.049, 3.668, 16.205], [7.205, 6.148, 15.404], [5.827, 4.596, 13.896]]}, "structure_after_r2SCAN": {"cell_angstrom": [10.5, 10.5, 29.0], "elements": "Si O Si O O O O Si Si Si O Si Si O O O O O Si O O O Si Si O O Si O O Si Si O Si O O O O O Si O O Si O O O O O Si Si O O O O Si Si O O O O O O Si Si O O O O Si O Si O O O Hf Hf O Hf Hf O Hf Hf O O O O O O O O O Hf Hf Hf O O O O O O O Hf Hf Hf Hf O O O O Hf O O O Hf O O Hf O O O O O Hf O O O O O Hf O O O O Hf O Hf Hf Hf Hf O O O O O Hf O O Ra Ra Ra O O Ra", "tags": "11111001000011011001110101010110000100111000010100101100000111001011101122211121121121111122211112121112121211111212221211212212111211111211122111111111", "positions_angstrom": [[6.338, 6.871, 9.832], [0.151, 9.501, 12.12], [1.885, 4.382, 10.925], [4.162, 1.873, 12.892], [7.238, 0.333, 10.092], [4.228, 0.771, 6.26], [3.615, 0.023, 8.614], [10.104, 6.154, 10.317], [8.544, 1.323, 6.376], [1.654, 8.799, 6.88], [7.317, 7.693, 6.357], [6.32, 3.353, 6.412], [7.774, 4.582, 11.043], [7.278, 3.31, 10.197], [10.498, 6.438, 8.801], [6.663, 5.832, 11.034], [9.062, 4.965, 10.183], [3.289, 8.769, 6.711], [4.272, 9.977, 7.229], [6.574, 8.377, 10.229], [1.59, 0.808, 12.619], [9.552, 7.87, 13.797], [1.027, 1.058, 6.091], [5.902, 2.972, 9.463], [3.034, 5.487, 8.277], [5.178, 1.988, 10.542], [7.544, 6.204, 6.999], [9.476, 7.382, 11.124], [8.376, 9.32, 8.24], [5.482, 1.375, 12.037], [8.559, 1.572, 13.363], [3.107, 3.1, 7.386], [0.102, 6.146, 7.221], [7.594, 2.522, 5.827], [7.888, 10.376, 5.96], [9.674, 1.559, 12.138], [9.104, 5.886, 6.692], [1.35, 9.315, 8.421], [2.499, 2.054, 13.039], [9.799, 0.1, 10.09], [0.778, 5.528, 11.282], [2.081, 4.222, 7.921], [1.308, 1.248, 7.696], [0.946, 4.78, 6.914], [2.177, 1.953, 5.313], [2.007, 3.358, 12.153], [8.712, 1.345, 8.02], [6.825, 9.655, 11.125], [7.343, 9.203, 6.96], [6.665, 4.953, 6.419], [6.896, 1.775, 12.804], [1.139, 9.95, 5.833], [5.532, 10.237, 11.927], [4.015, 5.503, 9.524], [8.544, 0.18, 9.144], [5.803, 9.532, 7.352], [6.145, 2.661, 7.89], [0.892, 7.412, 6.571], [7.179, 6.339, 8.578], [8.001, 4.369, 12.577], [1.568, 3.78, 9.441], [0.325, 0.503, 11.388], [2.012, 0.276, 8.808], [4.918, 3.121, 5.575], [3.269, 5.237, 10.936], [10.025, 1.533, 5.731], [1.606, 0.765, 10.276], [9.412, 8.487, 12.334], [5.045, 4.314, 9.363], [3.613, 2.255, 6.086], [4.755, 6.908, 9.534], [7.942, 9.204, 12.191], [1.836, 9.82, 21.681], [8.842, 8.149, 22.811], [0.103, 5.712, 21.203], [8.953, 4.431, 17.376], [8.849, 2.799, 20.567], [8.648, 2.581, 16.49], [8.852, 4.723, 21.709], [3.699, 5.547, 17.484], [5.341, 8.006, 19.034], [7.093, 6.904, 22.939], [7.135, 3.782, 20.196], [7.173, 1.253, 20.421], [5.341, 1.757, 22.386], [0.741, 4.274, 16.045], [0.083, 9.088, 19.402], [3.533, 8.969, 19.399], [1.801, 9.828, 17.735], [5.38, 4.493, 18.05], [3.584, 0.421, 22.218], [7.085, 0.421, 22.23], [5.34, 8.157, 22.805], [1.809, 6.722, 17.351], [3.624, 3.726, 20.291], [0.101, 1.571, 16.614], [1.816, 1.772, 18.576], [3.595, 9.343, 23.521], [8.724, 0.251, 14.256], [8.843, 1.753, 22.402], [0.068, 0.489, 18.457], [1.99, 2.74, 16.543], [3.545, 0.347, 18.455], [3.603, 5.716, 21.202], [3.596, 6.414, 19.309], [1.842, 1.757, 22.384], [5.355, 9.866, 17.921], [1.832, 7.25, 21.005], [7.154, 5.635, 17.136], [3.516, 1.17, 20.364], [8.807, 9.918, 17.814], [7.091, 9.036, 19.485], [1.876, 2.787, 20.499], [5.353, 4.729, 21.698], [2.159, 4.211, 18.153], [0.082, 0.419, 22.228], [5.333, 7.249, 20.999], [3.593, 6.902, 22.942], [8.632, 7.147, 17.251], [0.088, 9.339, 23.53], [8.874, 2.746, 14.472], [7.088, 0.406, 18.544], [7.082, 9.342, 23.53], [8.82, 1.907, 18.577], [1.852, 4.727, 21.7], [0.093, 6.898, 22.948], [7.071, 6.443, 19.217], [7.108, 5.713, 21.201], [0.086, 3.896, 19.886], [6.983, 1.359, 16.693], [2.16, 2.265, 14.581], [5.342, 9.822, 21.669], [5.329, 2.784, 16.962], [5.175, 7.008, 17.26], [0.394, 5.114, 17.851], [8.807, 8.033, 19.011], [5.387, 2.845, 20.641], [1.839, 8.152, 22.81], [5.372, 1.862, 18.76], [0.048, 6.524, 19.28], [0.065, 1.298, 20.388], [8.846, 7.246, 21.003], [8.836, 9.816, 21.684], [1.778, 8.018, 18.985], [3.709, 1.48, 16.729], [3.81, 4.04, 16.052], [10.004, 5.22, 13.948], [7.29, 8.879, 15.367], [0.727, 9.986, 14.848], [6.879, 3.763, 16.076], [6.94, 6.264, 15.296], [5.697, 4.684, 13.758]]}, "run_times": ["melt and quench of 2 cells with the learned potential PET-MAD, 64 runs (152 atoms): 1,861 to 4,522 s each on 4 vCPUs (AMD EPYC, Intel Xeon).", "r²SCAN relaxation, 128 runs (152 atoms): 225 to 1,373 s each on 16 vCPUs (AMD EPYC, Intel Xeon).", "HSE06 single point, 4 runs (152 atoms): 377 to 443 s each on 16 vCPUs (AMD EPYC)."]}